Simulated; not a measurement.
{"formula": "AuSn", "space_group": "I4/mmm", "property": "Mössbauer parameters", "of": {"nucleus": "119Sn"}, "method": {"name": "r²SCAN", "program": "dft", "known_error": "In our tests its isomer shifts missed 27 measured ones by 0.12 mm/s on average, and its splittings were typically a quarter off, and too large for tin(II)."}, "notes": ["The parameters are for atoms at rest. Velocities are for the γ ray of 23.87 keV. The splitting has the sign of eQVzz, for the excited level's tabulated quadrupole moment Q of −132 mb (Stone, IAEA, INDC(NDS)-0833, 2021).", "The isomer shift is against CaSnO₃ or SnO₂, from the density at the nucleus by a straight line that is fitted to the measured shifts of 27 sites. How well it ranks similar crystals hasn't been tested.", "Spin–orbit coupling is left out, which can move the gradients at and beside Au and Sn. In our tests it moved some heavy elements' by next to nothing, and Bi's in Bi₂Se₃ by over half."], "values": {"sites": {"Sn": {"isomer_shift_mm_per_s": 2.54, "quadrupole_splitting_mm_per_s": -0.17, "Vzz_1e21_V_per_m2": 1.88, "asymmetry": 0.8, "Vzz_axis": "at right angles to c"}}}, "structure": {"cell": {"a": 8.174, "c": 5.624}, "sites": [["Au", "8i", 0.2415, 0, 0], ["Sn", "8j", 0.2239, 0.5, 0]], "relaxed_in": "r²SCAN", "starting_structure": "a calculated one from the Alexandria database"}, "ground_state": {"method": "r²SCAN", "program": "dft", "energy_above_hull_meV_per_atom": 93, "magnetic_order": "none"}, "notes_on_the_results": {"notes": ["By Löwdin's projections, Sn's valence shell holds 1.69 s and 2.51 p electrons, of which the p orbital along the axis of Vzz holds 0.80 electrons, and the two across it 0.85 each on average. These counts move charge from anions to cations, so they compare only between sites with like neighbours, and to about 0.03 electron. In our tests an imbalance of under 0.2 electron followed the gradient poorly. In a few test crystals an s electron was worth about +3.6 mm/s of shift, and a p electron −0.4.", "The remaining notes are on the crystal's structure and ground state.", "The crystal's relaxation began in space group I4/m with 8 atoms in the primitive cell, and ended within 0.03 Å of the higher symmetry of space group I4/mmm.", "The crystal lies 93 meV per atom above another structure of this formula, a measured one (COD 1510301) in space group P6_3/mmc."]}, "run_times": {"this_property": ["r²SCAN single point with electric field gradients, 2 runs (8 atoms): 12 s (1,215 k-points) and 18 s (2,592 k-points) on 16 vCPUs (AMD EPYC).", "r²SCAN single point (8 atoms, 500 k-points): 27 s on 4 vCPUs (AMD EPYC).", "Together these used 9.8 vCPU-minutes."]}}